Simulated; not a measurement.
{"material": "amorphous Al₀.₇Si₀.₃O₁.₆₅ on Ge", "family": "amorphous insulators on silicon, germanium and other cubic channels", "design": {"channel": "Ge", "host": "Al", "guest": "Si", "share": 0.3, "nitrogen": 0}, "what": "one periodic stack of amorphous Al₀.₇Si₀.₃O₁.₆₅ and Ge(001), with two interfaces", "formula": "Al40Ge88O110Si17", "method": "A stack is periodic, with two abrupt interfaces on Ge(001), and has no native oxide, interlayer, hydrogen or fixed charge. The insulator has just enough extra anions to take the electrons of the faces' cut bonds. The insulator was melted and quenched between the faces by the learned potential PET-MAD, with every mass set to 25 u, under restraints that keep the channel whole, its back bonds free of anions, the anions apart and the film unpolarised. Then r²SCAN relaxed it for up to about eight steps at one k-point, with the channel's inner planes held, and lined up the two sides by the potentials at their atoms. The insulator's edges are medians over 6 cells of the glass alone, which PET-MAD quenched and r²SCAN relaxed. They are from PBE0 with 1/ε∞ of exact exchange, in one snapshot of PET-MAD's zero-point and 300 K vibrations. The channel's edges are HSE06's at r²SCAN's lattice, with the valence edge raised as spin–orbit coupling raises r²SCAN's. The code is our DFT code, but for the channel's lattice and spin–orbit shift and the glass's ε∞, which are VASP's.", "check_against_measurements": {"summary": "This method failed its check, against internal photoemission from one group on 12 channels and photoemission from seven groups on silicon. Between channels, a change in the insulator's conduction edge over the channel's valence edge was 0.68 eV off (root mean square), where 0.5 was allowed and predicting no change gives 0.70. A change of insulator was 0.69 eV off for electrons, against 0.64, and 0.87 for holes, against 0.92. Without silica, both were about twice as far off as predicting no change. Against internal photoemission, the conduction edges of insulators other than silica lay 0.5 eV too low on silicon, on average, and 0.5 eV too high on germanium. Barriers for holes were 0.7 eV too high on average, and Al₂O₃'s and HfO₂'s on silicon 0.9 to 2.3 eV too high. Nine of the alloy channels weren't compared, SiGe among them. The channel's gap, which the barrier for electrons subtracts, is unchecked, as are the density, the permittivity and the bonds.", "properties": {}}, "caveats": ["The potential feels no long-range field, and it sets where the ions near the interface end up, and so the interface's dipole. Melting eight pairs again in r²SCAN moved their mean barriers by up to 0.7 eV, and the standard errors leave that out.", "A stack has a gap if r²SCAN gives it over 0.3 eV at its one k-point. The others are averaged in, and the mean is unsound if they are the majority.", "By our own rule, a cell is partly crystallised if its cations' strongest Bragg peak is over half a perfect crystal's. Glassy ones have 0.15 to 0.4 of it, and some lie between.", "The hybrid's gaps of these glasses can miss those of real films by about 2 eV either way. Silica's is 9.9 eV against a measured 8.9 (Afanas'ev and Stesmans, 2000)."], "against_photoemission": "This very pair wasn't compared. In the check's Al₂O₃ on Ge, the insulator's conduction edge over the channel's valence edge is 0.58 eV above one group's measured value, and the barrier for holes is 0.48 eV above what follows from that group's gap of the insulator. This design may miss by another amount.", "this_stack": {"electron_barrier_ev": 2.766, "hole_barrier_ev": 4.482, "r2scan_gap_at_one_k_point_ev": 0.771}, "mean_of_all_stacks": {"electron_barrier_ev": 3.551, "hole_barrier_ev": 3.696, "percent_with_a_gap": 90.0}, "partly_crystallised": false, "strongest_bragg_peak_of_the_cations": 0.183, "mean_atom_of_the_channel_faces": {"bonds_to_insulator_anions": 2.062, "bonds_to_insulator_cations": 0.062, "bonds_along_the_face": 0.0, "share_with_under_four_bonds": 0.0}, "largest_force_left_ev_angstrom": 0.09, "quench_ps": 13.8, "structure_from_learned_potential": {"lattice_angstrom": [[11.361, 0.0, 0.0], [0.0, 11.361, 0.0], [0.0, 0.0, 32.994]], "sites_fractional": [["Ge", 0.0173, 0.0254, 0.4258], ["Ge", 0.2258, 0.2248, 0.4312], ["Ge", 0.0327, 0.5296, 0.4279], ["Ge", 0.2281, 0.7453, 0.4244], ["Ge", 0.5179, 0.0083, 0.4337], ["Ge", 0.7331, 0.2184, 0.4396], ["Ge", 0.5106, 0.5165, 0.4373], ["Ge", 0.7382, 0.7144, 0.4408], ["Ge", 0.1294, 0.3748, 0.3875], ["Ge", 0.3726, 0.118, 0.3902], ["Ge", 0.1149, 0.877, 0.3832], ["Ge", 0.3784, 0.6275, 0.3894], ["Ge", 0.6227, 0.3671, 0.3955], ["Ge", 0.8724, 0.1347, 0.3876], ["Ge", 0.6322, 0.8642, 0.3933], ["Ge", 0.8707, 0.6187, 0.3895], ["Ge", 0.9994, 0.2557, 0.3446], ["Ge", 0.2508, 0.9978, 0.3443], ["Ge", 0.9896, 0.7471, 0.3442], ["Ge", 0.2555, 0.4995, 0.3454], ["Ge", 0.4978, 0.2493, 0.3478], ["Ge", 0.7507, 0.9973, 0.3471], ["Ge", 0.5036, 0.7515, 0.3465], ["Ge", 0.7452, 0.492, 0.3475], ["Ge", 0.125, 0.125, 0.3013], ["Ge", 0.375, 0.375, 0.3013], ["Ge", 0.125, 0.625, 0.3013], ["Ge", 0.375, 0.875, 0.3013], ["Ge", 0.625, 0.125, 0.3013], ["Ge", 0.875, 0.375, 0.3013], ["Ge", 0.625, 0.625, 0.3013], ["Ge", 0.875, 0.875, 0.3013], ["Ge", 0.0, 0.0, 0.2582], ["Ge", 0.25, 0.25, 0.2582], ["Ge", 0.0, 0.5, 0.2582], ["Ge", 0.25, 0.75, 0.2582], ["Ge", 0.5, 0.0, 0.2582], ["Ge", 0.75, 0.25, 0.2582], ["Ge", 0.5, 0.5, 0.2582], ["Ge", 0.75, 0.75, 0.2582], ["Ge", 0.125, 0.375, 0.2152], ["Ge", 0.375, 0.125, 0.2152], ["Ge", 0.125, 0.875, 0.2152], ["Ge", 0.375, 0.625, 0.2152], ["Ge", 0.625, 0.375, 0.2152], ["Ge", 0.875, 0.125, 0.2152], ["Ge", 0.625, 0.875, 0.2152], ["Ge", 0.875, 0.625, 0.2152], ["Ge", 0.0, 0.25, 0.1722], ["Ge", 0.25, 0.0, 0.1722], ["Ge", 0.0, 0.75, 0.1722], ["Ge", 0.25, 0.5, 0.1722], ["Ge", 0.5, 0.25, 0.1722], ["Ge", 0.75, 0.0, 0.1722], ["Ge", 0.5, 0.75, 0.1722], ["Ge", 0.75, 0.5, 0.1722], ["Ge", 0.125, 0.125, 0.1291], ["Ge", 0.375, 0.375, 0.1291], ["Ge", 0.125, 0.625, 0.1291], ["Ge", 0.375, 0.875, 0.1291], ["Ge", 0.625, 0.125, 0.1291], ["Ge", 0.875, 0.375, 0.1291], ["Ge", 0.625, 0.625, 0.1291], ["Ge", 0.875, 0.875, 0.1291], ["Ge", 0.0101, 0.993, 0.0875], ["Ge", 0.2447, 0.2523, 0.084], ["Ge", 0.0011, 0.5029, 0.084], ["Ge", 0.2538, 0.7464, 0.0863], ["Ge", 0.4954, 0.0069, 0.086], ["Ge", 0.7523, 0.2497, 0.0876], ["Ge", 0.5082, 0.4939, 0.084], ["Ge", 0.7473, 0.7543, 0.0875], ["Ge", 0.1252, 0.3819, 0.0383], ["Ge", 0.3677, 0.1241, 0.0405], ["Ge", 0.111, 0.8496, 0.0438], ["Ge", 0.3788, 0.6207, 0.043], ["Ge", 0.6347, 0.3627, 0.0405], ["Ge", 0.8877, 0.1294, 0.0505], ["Ge", 0.6304, 0.8873, 0.046], ["Ge", 0.875, 0.6378, 0.0445], ["Ge", 0.9993, 0.2409, 0.9999], ["Ge", 0.2557, 0.963, 0.0046], ["Ge", 0.9492, 0.7724, 0.9908], ["Ge", 0.2771, 0.4827, 0.9967], ["Ge", 0.4851, 0.2587, 0.9978], ["Ge", 0.7751, 0.0039, 0.0074], ["Ge", 0.4911, 0.774, 0.0062], ["Ge", 0.7531, 0.512, 0.0033], ["Al", 0.2416, 0.4359, 0.5845], ["O", 0.4811, 0.7557, 0.603], ["Al", 0.1223, 0.1988, 0.8461], ["O", 0.2265, 0.5137, 0.7839], ["O", 0.501, 0.4856, 0.7108], ["O", 0.3962, 0.384, 0.9902], ["O", 0.0677, 0.9784, 0.6805], ["O", 0.0619, 0.7436, 0.9563], ["Al", 0.6133, 0.9993, 0.5188], ["Si", 0.0683, 0.6317, 0.5892], ["Si", 0.0451, 0.7187, 0.8589], ["Al", 0.8937, 0.2578, 0.8471], ["Al", 0.4003, 0.2325, 0.8226], ["Al", 0.6109, 0.07, 0.7908], ["Al", 0.7483, 0.847, 0.7917], ["O", 0.382, 0.9883, 0.618], ["O", 0.248, 0.2277, 0.8217], ["Al", 0.4041, 0.8809, 0.5836], ["Al", 0.8527, 0.6821, 0.7187], ["Si", 0.2165, 0.4399, 0.738], ["O", 0.0123, 0.6626, 0.7387], ["O", 0.915, 0.969, 0.4602], ["Si", 0.8773, 0.8893, 0.4994], ["O", 0.7336, 0.0704, 0.9622], ["O", 0.2759, 0.8463, 0.4602], ["O", 0.8502, 0.5349, 0.6995], ["O", 0.76, 0.1371, 0.7831], ["O", 0.3657, 0.1569, 0.6861], ["Al", 0.8415, 0.1219, 0.9288], ["O", 0.6934, 0.6221, 0.9061], ["O", 0.4812, 0.7636, 0.7492], ["O", 0.9131, 0.9408, 0.6276], ["Al", 0.1237, 0.8911, 0.5569], ["Al", 0.4773, 0.3921, 0.5902], ["O", 0.2995, 0.1756, 0.9375], ["Si", 0.4302, 0.1472, 0.9164], ["O", 0.1399, 0.3404, 0.606], ["O", 0.0047, 0.5882, 0.5496], ["O", 0.7137, 0.8247, 0.6109], ["O", 0.9882, 0.1763, 0.6368], ["O", 0.1285, 0.0095, 0.5884], ["Al", 0.8934, 0.0508, 0.792], ["O", 0.6354, 0.777, 0.8208], ["Si", 0.066, 0.2921, 0.6423], ["O", 0.827, 0.7357, 0.9522], ["Al", 0.5597, 0.6367, 0.7183], ["O", 0.9073, 0.0036, 0.9061], ["Si", 0.2528, 0.2064, 0.7092], ["Si", 0.6054, 0.784, 0.581], ["Al", 0.3894, 0.5274, 0.6731], ["O", 0.2607, 0.5196, 0.7022], ["O", 0.9043, 0.92, 0.9952], ["O", 0.5491, 0.8988, 0.5557], ["Al", 0.0388, 0.039, 0.6266], ["Si", 0.0028, 0.4742, 0.8583], ["Al", 0.4244, 0.8547, 0.9244], ["O", 0.4737, 0.5511, 0.9186], ["O", 0.7936, 0.2625, 0.4849], ["Si", 0.7689, 0.2848, 0.7721], ["O", 0.4444, 0.2072, 0.8729], ["Si", 0.34, 0.5117, 0.8196], ["Al", 0.0072, 0.802, 0.7649], ["Al", 0.8603, 0.8907, 0.8775], ["O", 0.6879, 0.7293, 0.7088], ["O", 0.8523, 0.497, 0.9597], ["O", 0.597, 0.5777, 0.7698], ["O", 0.5848, 0.1327, 0.5408], ["O", 0.4887, 0.1549, 0.7889], ["O", 0.6145, 0.9988, 0.8378], ["O", 0.7596, 0.9474, 0.5186], ["Al", 0.5328, 0.6, 0.5182], ["Al", 0.701, 0.5317, 0.5685], ["Si", 0.824, 0.3274, 0.5288], ["O", 0.36, 0.3591, 0.5578], ["O", 0.3019, 0.2864, 0.4711], ["O", 0.9065, 0.7332, 0.8762], ["Al", 0.3231, 0.3929, 0.5073], ["O", 0.6281, 0.5785, 0.9782], ["Si", 0.1758, 0.1074, 0.9346], ["Al", 0.4038, 0.0214, 0.6665], ["Al", 0.8178, 0.3676, 0.9256], ["O", 0.6215, 0.6131, 0.4639], ["O", 0.7705, 0.249, 0.5654], ["O", 0.1366, 0.6358, 0.4465], ["O", 0.9621, 0.3383, 0.537], ["O", 0.708, 0.8615, 0.8919], ["O", 0.9805, 0.1464, 0.8221], ["O", 0.4354, 0.7099, 0.5106], ["O", 0.6662, 0.3998, 0.9269], ["Al", 0.8531, 0.6129, 0.9167], ["O", 0.6849, 0.0838, 0.6118], ["O", 0.12, 0.121, 0.8912], ["Al", 0.9141, 0.9437, 0.6954], ["O", 0.2923, 0.5005, 0.8647], ["Al", 0.6522, 0.887, 0.7098], ["O", 0.4389, 0.0058, 0.918], ["O", 0.9808, 0.4689, 0.4713], ["O", 0.1997, 0.9638, 0.9481], ["O", 0.8185, 0.2355, 0.8921], ["O", 0.8964, 0.2577, 0.9583], ["O", 0.4878, 0.9508, 0.4841], ["O", 0.3809, 0.4549, 0.6269], ["Al", 0.8708, 0.5128, 0.6451], ["O", 0.6323, 0.1016, 0.4548], ["O", 0.1132, 0.8265, 0.8784], ["O", 0.1942, 0.0951, 0.7336], ["O", 0.5488, 0.7914, 0.9543], ["O", 0.4412, 0.6764, 0.6813], ["Al", 0.941, 0.4101, 0.7137], ["O", 0.6559, 0.6802, 0.5508], ["O", 0.0719, 0.4417, 0.7409], ["O", 0.0345, 0.3329, 0.8603], ["O", 0.448, 0.4815, 0.4864], ["O", 0.3057, 0.744, 0.9211], ["O", 0.5141, 0.9255, 0.6896], ["O", 0.3763, 0.8719, 0.9865], ["O", 0.8876, 0.4775, 0.8888], ["O", 0.7484, 0.5175, 0.6172], ["O", 0.7618, 0.9678, 0.6838], ["O", 0.0985, 0.1441, 0.9744], ["Si", 0.5986, 0.874, 0.8581], ["O", 0.4855, 0.817, 0.8766], ["O", 0.6615, 0.9411, 0.7607], ["Al", 0.3724, 0.8406, 0.5003], ["O", 0.1386, 0.8705, 0.7501], ["O", 0.5486, 0.4996, 0.5606], ["O", 0.9316, 0.9644, 0.7495], ["Si", 0.6486, 0.1871, 0.5802], ["Al", 0.0655, 0.5741, 0.7779], ["O", 0.2818, 0.3139, 0.741], ["O", 0.0731, 0.7785, 0.595], ["O", 0.6425, 0.3265, 0.7584], ["O", 0.2358, 0.5251, 0.9488], ["O", 0.9639, 0.6277, 0.6271], ["O", 0.4026, 0.6368, 0.8171], ["O", 0.5208, 0.2054, 0.9497], ["Al", 0.9497, 0.7854, 0.6308], ["O", 0.9143, 0.789, 0.6838], ["O", 0.8303, 0.7604, 0.4805], ["O", 0.9688, 0.3927, 0.6602], ["O", 0.2958, 0.9154, 0.6953], ["O", 0.5685, 0.2809, 0.604], ["Al", 0.1673, 0.8159, 0.9275], ["O", 0.0608, 0.7214, 0.8099], ["O", 0.1213, 0.1201, 0.4503], ["Al", 0.5375, 0.4327, 0.7608], ["O", 0.4282, 0.4035, 0.8024], ["Al", 0.5235, 0.6933, 0.7946], ["O", 0.7644, 0.4571, 0.529], ["Al", 0.411, 0.8114, 0.7043], ["Al", 0.0371, 0.4619, 0.5204], ["Si", 0.6048, 0.5255, 0.9308], ["O", 0.1904, 0.5757, 0.6009], ["Al", 0.6839, 0.7599, 0.9325], ["O", 0.1915, 0.4526, 0.5277], ["Al", 0.7547, 0.9646, 0.6282], ["O", 0.8686, 0.2984, 0.738], ["O", 0.9763, 0.5054, 0.8126], ["Si", 0.1723, 0.9637, 0.7163], ["O", 0.1513, 0.2683, 0.6818], ["O", 0.8461, 0.7591, 0.7666], ["Al", 0.3255, 0.58, 0.91], ["O", 0.9948, 0.8772, 0.5268], ["O", 0.286, 0.8721, 0.5459], ["O", 0.8074, 0.3369, 0.8152], ["O", 0.8487, 0.9274, 0.8241], ["O", 0.0789, 0.5868, 0.876]]}, "structure_after_r2scan": {"lattice_angstrom": [[11.361, 0.0, 0.0], [0.0, 11.361, 0.0], [0.0, 0.0, 32.994]], "sites_fractional": [["Ge", 0.02, 0.0284, 0.4233], ["Ge", 0.2268, 0.2284, 0.4291], ["Ge", 0.0348, 0.529, 0.4265], ["Ge", 0.2315, 0.744, 0.4223], ["Ge", 0.5201, 0.0089, 0.4319], ["Ge", 0.7378, 0.2149, 0.4368], ["Ge", 0.5128, 0.5176, 0.4339], ["Ge", 0.7412, 0.7171, 0.4377], ["Ge", 0.1297, 0.3763, 0.3861], ["Ge", 0.3735, 0.1196, 0.3899], ["Ge", 0.1171, 0.8768, 0.3828], ["Ge", 0.3807, 0.6283, 0.3874], ["Ge", 0.6248, 0.3653, 0.3951], ["Ge", 0.8752, 0.1344, 0.3852], ["Ge", 0.6323, 0.8656, 0.3921], ["Ge", 0.8731, 0.618, 0.3887], ["Ge", 0.0008, 0.257, 0.343], ["Ge", 0.2517, 0.9983, 0.3437], ["Ge", 0.991, 0.7479, 0.3435], ["Ge", 0.2561, 0.5001, 0.3441], ["Ge", 0.4985, 0.2491, 0.3468], ["Ge", 0.7516, 0.9978, 0.3457], ["Ge", 0.5049, 0.7526, 0.3448], ["Ge", 0.7463, 0.4922, 0.3466], ["Ge", 0.125, 0.125, 0.3013], ["Ge", 0.375, 0.375, 0.3013], ["Ge", 0.125, 0.625, 0.3013], ["Ge", 0.375, 0.875, 0.3013], ["Ge", 0.625, 0.125, 0.3013], ["Ge", 0.875, 0.375, 0.3013], ["Ge", 0.625, 0.625, 0.3013], ["Ge", 0.875, 0.875, 0.3013], ["Ge", 0.0, 0.0, 0.2582], ["Ge", 0.25, 0.25, 0.2582], ["Ge", 0.0, 0.5, 0.2582], ["Ge", 0.25, 0.75, 0.2582], ["Ge", 0.5, 0.0, 0.2582], ["Ge", 0.75, 0.25, 0.2582], ["Ge", 0.5, 0.5, 0.2582], ["Ge", 0.75, 0.75, 0.2582], ["Ge", 0.125, 0.375, 0.2152], ["Ge", 0.375, 0.125, 0.2152], ["Ge", 0.125, 0.875, 0.2152], ["Ge", 0.375, 0.625, 0.2152], ["Ge", 0.625, 0.375, 0.2152], ["Ge", 0.875, 0.125, 0.2152], ["Ge", 0.625, 0.875, 0.2152], ["Ge", 0.875, 0.625, 0.2152], ["Ge", 0.0, 0.25, 0.1722], ["Ge", 0.25, 0.0, 0.1722], ["Ge", 0.0, 0.75, 0.1722], ["Ge", 0.25, 0.5, 0.1722], ["Ge", 0.5, 0.25, 0.1722], ["Ge", 0.75, 0.0, 0.1722], ["Ge", 0.5, 0.75, 0.1722], ["Ge", 0.75, 0.5, 0.1722], ["Ge", 0.125, 0.125, 0.1291], ["Ge", 0.375, 0.375, 0.1291], ["Ge", 0.125, 0.625, 0.1291], ["Ge", 0.375, 0.875, 0.1291], ["Ge", 0.625, 0.125, 0.1291], ["Ge", 0.875, 0.375, 0.1291], ["Ge", 0.625, 0.625, 0.1291], ["Ge", 0.875, 0.875, 0.1291], ["Ge", 0.0082, 0.9937, 0.0871], ["Ge", 0.243, 0.2511, 0.0834], ["Ge", 0.9995, 0.5029, 0.0836], ["Ge", 0.2519, 0.7472, 0.0854], ["Ge", 0.494, 0.0062, 0.0855], ["Ge", 0.7504, 0.2504, 0.0872], ["Ge", 0.506, 0.4944, 0.0834], ["Ge", 0.7464, 0.7544, 0.0872], ["Ge", 0.1194, 0.3785, 0.0368], ["Ge", 0.363, 0.1209, 0.039], ["Ge", 0.1054, 0.8483, 0.0426], ["Ge", 0.3741, 0.6176, 0.0411], ["Ge", 0.6285, 0.3585, 0.0389], ["Ge", 0.8808, 0.1253, 0.0494], ["Ge", 0.6257, 0.8837, 0.0445], ["Ge", 0.8693, 0.6343, 0.0431], ["Ge", 0.9896, 0.2366, 0.9985], ["Ge", 0.2499, 0.9586, 0.0035], ["Ge", 0.9428, 0.7682, 0.9901], ["Ge", 0.272, 0.4775, 0.9952], ["Ge", 0.4774, 0.2557, 0.9959], ["Ge", 0.77, 0.9988, 0.0059], ["Ge", 0.4844, 0.772, 0.0048], ["Ge", 0.743, 0.5097, 0.0022], ["Al", 0.2438, 0.4478, 0.5829], ["O", 0.5076, 0.7511, 0.6017], ["Al", 0.1099, 0.1946, 0.844], ["O", 0.2165, 0.5095, 0.7811], ["O", 0.4911, 0.4833, 0.7082], ["O", 0.3912, 0.3811, 0.9857], ["O", 0.0626, 0.9803, 0.6788], ["O", 0.0506, 0.7374, 0.9537], ["Al", 0.6208, 0.9991, 0.5157], ["Si", 0.0572, 0.634, 0.588], ["Si", 0.0341, 0.7146, 0.8567], ["Al", 0.8804, 0.2514, 0.8449], ["Al", 0.388, 0.2265, 0.8208], ["Al", 0.5997, 0.0641, 0.7887], ["Al", 0.7378, 0.8406, 0.7889], ["O", 0.3905, 0.9762, 0.6157], ["O", 0.2356, 0.2233, 0.8193], ["Al", 0.4187, 0.8698, 0.5817], ["Al", 0.8446, 0.6791, 0.7148], ["Si", 0.2069, 0.4352, 0.7354], ["O", 0.0034, 0.6599, 0.7357], ["O", 0.9116, 0.9754, 0.4562], ["Si", 0.8841, 0.8924, 0.4954], ["O", 0.7258, 0.0646, 0.9607], ["O", 0.2835, 0.8441, 0.4579], ["O", 0.8415, 0.5306, 0.6965], ["O", 0.7484, 0.1321, 0.7801], ["O", 0.3566, 0.152, 0.6824], ["Al", 0.8309, 0.1195, 0.9271], ["O", 0.6832, 0.6187, 0.9049], ["O", 0.4703, 0.7584, 0.7475], ["O", 0.9094, 0.9498, 0.6276], ["Al", 0.1256, 0.8882, 0.5553], ["Al", 0.4792, 0.3987, 0.5866], ["O", 0.2882, 0.1695, 0.9365], ["Si", 0.4179, 0.1416, 0.915], ["O", 0.1438, 0.352, 0.6056], ["O", 0.9957, 0.5807, 0.5491], ["O", 0.7451, 0.8194, 0.6057], ["O", 0.9915, 0.1784, 0.6297], ["O", 0.1322, 0.004, 0.5875], ["Al", 0.8824, 0.0454, 0.7887], ["O", 0.6251, 0.7715, 0.8184], ["Si", 0.0656, 0.2938, 0.6392], ["O", 0.8167, 0.7317, 0.9512], ["Al", 0.5491, 0.6342, 0.7162], ["O", 0.8945, 0.0035, 0.9022], ["Si", 0.2462, 0.2017, 0.7071], ["Si", 0.6266, 0.7795, 0.5769], ["Al", 0.3808, 0.5272, 0.6708], ["O", 0.2512, 0.5125, 0.6988], ["O", 0.8986, 0.9167, 0.992], ["O", 0.567, 0.8967, 0.5544], ["Al", 0.0405, 0.0378, 0.6249], ["Si", 0.9889, 0.47, 0.8554], ["Al", 0.4141, 0.8491, 0.9227], ["O", 0.4638, 0.5487, 0.9162], ["O", 0.806, 0.2519, 0.4817], ["Si", 0.7572, 0.2799, 0.7694], ["O", 0.43, 0.2019, 0.8713], ["Si", 0.3287, 0.5069, 0.8174], ["Al", 0.9967, 0.7987, 0.7622], ["Al", 0.8489, 0.8878, 0.8747], ["O", 0.6768, 0.7259, 0.7054], ["O", 0.841, 0.4936, 0.958], ["O", 0.5858, 0.5736, 0.7675], ["O", 0.5855, 0.1325, 0.5368], ["O", 0.4772, 0.1493, 0.7872], ["O", 0.6031, 0.9923, 0.8354], ["O", 0.7675, 0.9478, 0.5163], ["Al", 0.5398, 0.6013, 0.5137], ["Al", 0.708, 0.5248, 0.5635], ["Si", 0.8306, 0.3186, 0.5255], ["O", 0.3605, 0.3675, 0.5551], ["O", 0.3005, 0.2955, 0.4686], ["O", 0.8965, 0.7306, 0.8743], ["Al", 0.3222, 0.4011, 0.505], ["O", 0.6167, 0.5743, 0.9769], ["Si", 0.1645, 0.1016, 0.933], ["Al", 0.3972, 0.0155, 0.6641], ["Al", 0.8064, 0.3646, 0.9242], ["O", 0.6238, 0.6149, 0.4606], ["O", 0.7733, 0.2421, 0.5621], ["O", 0.1403, 0.6343, 0.4443], ["O", 0.9681, 0.3312, 0.5349], ["O", 0.6979, 0.8559, 0.8894], ["O", 0.9684, 0.1412, 0.8194], ["O", 0.4475, 0.7166, 0.5112], ["O", 0.6546, 0.3965, 0.9253], ["Al", 0.8428, 0.6092, 0.9158], ["O", 0.6767, 0.083, 0.6085], ["O", 0.1107, 0.117, 0.8891], ["Al", 0.9076, 0.9398, 0.691], ["O", 0.2818, 0.4956, 0.8626], ["Al", 0.6444, 0.8839, 0.7073], ["O", 0.4264, 0.0001, 0.9156], ["O", 0.9852, 0.4658, 0.4699], ["O", 0.1886, 0.9585, 0.9466], ["O", 0.8067, 0.2333, 0.8904], ["O", 0.885, 0.2549, 0.957], ["O", 0.493, 0.9501, 0.4824], ["O", 0.3806, 0.4635, 0.6228], ["Al", 0.866, 0.5077, 0.6424], ["O", 0.6383, 0.0978, 0.4526], ["O", 0.1052, 0.8205, 0.8762], ["O", 0.1901, 0.0914, 0.7324], ["O", 0.5399, 0.7884, 0.9525], ["O", 0.4298, 0.6756, 0.679], ["Al", 0.9317, 0.4054, 0.7111], ["O", 0.6737, 0.6765, 0.5464], ["O", 0.0625, 0.4375, 0.7382], ["O", 0.0208, 0.3285, 0.8577], ["O", 0.4471, 0.4889, 0.4829], ["O", 0.2953, 0.739, 0.919], ["O", 0.5052, 0.9216, 0.6886], ["O", 0.3665, 0.8654, 0.9842], ["O", 0.8758, 0.4746, 0.8867], ["O", 0.7467, 0.5072, 0.6128], ["O", 0.7518, 0.9658, 0.6808], ["O", 0.0849, 0.1395, 0.9718], ["Si", 0.5881, 0.8677, 0.856], ["O", 0.4753, 0.811, 0.8748], ["O", 0.6515, 0.9359, 0.7583], ["Al", 0.3762, 0.8414, 0.4987], ["O", 0.129, 0.8664, 0.7476], ["O", 0.5543, 0.5014, 0.5558], ["O", 0.9215, 0.9598, 0.746], ["Si", 0.6475, 0.1876, 0.5764], ["Al", 0.0545, 0.5709, 0.7752], ["O", 0.2744, 0.3102, 0.7384], ["O", 0.0491, 0.7805, 0.5905], ["O", 0.6316, 0.3232, 0.7553], ["O", 0.227, 0.5203, 0.9474], ["O", 0.9521, 0.6268, 0.6247], ["O", 0.3904, 0.6323, 0.8145], ["O", 0.5106, 0.198, 0.948], ["Al", 0.9127, 0.7851, 0.6236], ["O", 0.9003, 0.7862, 0.6791], ["O", 0.8377, 0.7636, 0.4761], ["O", 0.9643, 0.3892, 0.6578], ["O", 0.2871, 0.9126, 0.6927], ["O", 0.5695, 0.2851, 0.5991], ["Al", 0.1569, 0.8107, 0.9257], ["O", 0.0473, 0.7178, 0.8075], ["O", 0.1236, 0.1225, 0.448], ["Al", 0.5265, 0.4292, 0.7583], ["O", 0.417, 0.3995, 0.7999], ["Al", 0.5123, 0.6883, 0.7928], ["O", 0.7687, 0.4473, 0.5242], ["Al", 0.4012, 0.809, 0.7031], ["Al", 0.0378, 0.4594, 0.5193], ["Si", 0.594, 0.5227, 0.9295], ["O", 0.185, 0.5873, 0.5986], ["Al", 0.6753, 0.7572, 0.931], ["O", 0.1923, 0.4622, 0.526], ["Al", 0.7535, 0.9705, 0.6261], ["O", 0.8577, 0.2948, 0.7354], ["O", 0.9646, 0.5003, 0.8093], ["Si", 0.1647, 0.9609, 0.7146], ["O", 0.1441, 0.2618, 0.6796], ["O", 0.835, 0.7546, 0.763], ["Al", 0.3151, 0.5756, 0.9082], ["O", 0.0065, 0.8812, 0.5203], ["O", 0.2928, 0.8662, 0.5452], ["O", 0.7951, 0.3308, 0.8128], ["O", 0.8381, 0.9221, 0.821], ["O", 0.0673, 0.5814, 0.8727]]}, "definitions": "The barrier for holes is the channel's valence edge less the insulator's, and that for electrons is the insulator's conduction edge less the channel's. By our own rule, the glass's valence edge passes over one filled level for every 20 anions, which in oxides usually puts it 0.2 to 0.7 eV under the highest, and with nitrogen can put it further. Its conduction edge passes over up to as many empty levels that are spread over fewer than ten atoms.", "run_times": ["r²SCAN and HSE06 on the channel's crystal in our DFT code (8 atoms): 44 s on 16 vCPUs (Intel Xeon).", "melt, quench and vibrations of the glass with PET-MAD, 6 runs (122 atoms): 1,939 to 2,261 s each on 4 vCPUs (AMD EPYC, Intel Xeon).", "r²SCAN relaxation of the glass in our DFT code, 6 runs (122 atoms): 97 to 336 s each on 16 vCPUs (AMD EPYC, Intel Xeon).", "levels of the glass in our DFT code, once with HSE06 and twice with dielectric-dependent PBE0, 6 runs (122 atoms): 254 to 381 s each on 16 vCPUs (Intel Xeon).", "melt and quench of the insulator on the channel with PET-MAD, 10 runs (255 atoms): 656 to 3,814 s each on 16 vCPUs (AMD EPYC, Intel Xeon).", "r²SCAN relaxation of the stack in our DFT code, 10 runs (255 atoms): 214 to 877 s each on 16 vCPUs (AMD EPYC, Intel Xeon)."]}